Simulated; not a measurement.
{"reaction": "[Cu(H₂O)₆]²⁺ + NCS⁻ ⇌ [Cu(NCS)(H₂O)₅]⁺ + H₂O", "what": "Binding of NCS⁻, to give Cu(II) with 1 × thiocyanate, at a net charge of +1", "ligand": {"name": "thiocyanate", "as_a_neutral_molecule": "HNCS", "SMILES_without_its_movable_protons,_and_with_its_donors_numbered": "[S-:1]C#[N:2]"}, "about": "An equilibrium in water at 25 °C and infinite dilution, of the sort that decides what wet etches, cleans and polishes dissolve and keep in solution. A complex here has one central atom, and is given in its lowest form found, with whatever number of bound waters that has. Ions and ligands are crossed to fill series, so many of these species would really precipitate, polymerise or react further, or form too slowly to be seen, and none of that is considered.", "series": ["Binding of NCS⁻, to give M(II) with 1 × thiocyanate, at a net charge of +1", "Binding of L, with a charge of −1, to give Cu(II) with 1 × L, at a net charge of +1", "Binding of NCS⁻, to give Cu(II) with n × thiocyanate, at a net charge of +2 − n"], "method": {"solvent": "There are two models of the water, both inside a continuum. The fuller one gives each solute 12 explicit outer waters, beyond any that are bound to its centre. The other has no outer waters. The continuum has no hydrogen bonds, and hydrates small or highly charged ions too weakly, so without outer waters a reaction that neutralises charge is often too favourable by many powers of ten.", "structures": "The learned potential OrbMol-v2, with a cheap continuum and corrections from DFT, searched the number of bound waters, the donors, the protons' places, the shape and the conformation. The lowest forms were then relaxed in B3LYP-D4 by PySCF, in C-PCM water with SMD's radii, with def2-SVP on H to F, def2-TZVP on heavier atoms (less the main groups' f functions), and diffuse functions on N, chalcogens and halogens. They were ranked by their free energy in ωB97M-V, the main method, less 8 kJ/mol for each bound water, which is our estimate of its gain from outer waters. The lowest was given outer waters, as were any close second and any likely form with one or two more bound waters, which may last only among outer ones. The lowest of those was then taken, by that method and the potential's vibrations, or by DFT's own where those were in doubt. It's used in every method. The model with no outer waters uses the form from which that cluster was begun, which needn't be its own lowest. Except under its clusters, a species is described below as it is with no outer waters.", "outer_waters": "The learned potential searched about 250 arrangements of the outer waters on that form, and B3LYP-D4 relaxed the whole of the likeliest cluster in which the solute keeps its protons and ligands. Its vibrations are from one-sided differences of DFT's forces, less the potential's estimate of their anharmonic error. A solute X has the chemical potential of X(H₂O)₁₂, less that of (H₂O)₁₂ at a twelfth of the liquid's concentration. One minimum so stands for the liquid's many arrangements. Bound waters may come off as it relaxes, which leaves more than 12 outer ones, and those further ones are subtracted at water's own chemical potential. The solute's conformation isn't searched again among the waters, so it may keep an inner hydrogen bond that they would really open. A free ligand, or an ion with only water's ligands, usually has the mean of two or three independent searches. Any CCSD(T) value with outer waters is ωB97M-V's, plus what CCSD(T) changes in the reaction without them, in which each proton is for this counted as H₃O⁺ less H₂O. There is none if a species has another form among the waters.", "free_energies": "All methods share the terms for nuclear motion: a rigid rotor with B3LYP-D4's unscaled harmonic vibrations, from differences of its forces, with Grimme's free-rotor entropy for modes under about 100 cm⁻¹. Small imaginary wavenumbers, which waters' nearly free turns often give, count as real. The terms include the spin's multiplicity and the symmetry number, which for a complex and its clusters is that of its donors on the nearest ideal polyhedron, halved if it's chiral and its ligand isn't. A linear complex has the whole molecule's, if that is larger. Other forms, conformers and orbital degeneracy aren't counted. Solutes are at 1 mol/L, and water is the pure liquid.", "energies": "Final energies are single points by PySCF, in the def2-TZVPD basis with density fitting, in SMD's continuum of water at 25 °C, with SMD18's radii for Br and I and at least 2 Å for each metal. Elements past Kr have def2's scalar-relativistic core potentials, and there is no other relativity, no spin–orbit coupling and no counterpoise correction. The second continuum is C-PCM, with 1.2 times the van der Waals radii (1.32 Å for H, and at least 2.4 Å for metals) and no surface tensions. The values in a vacuum are on the same structures. There most ions with two or more negative charges don't bind their last electrons, which only the basis holds in. Open shells are unrestricted. Several fillings of the centre's open shell were tried where its levels lie close.", "water": "With outer waters, a water molecule's chemical potential is the step from (H₂O)₁₂ to (H₂O)₁₃, by the means of about 16 searches of each. Without them, it's that of one molecule in the continuum, at 55.34 mol/L.", "properties": "Charges, spins and Wiberg's bond orders are of ωB97M-V's orbitals in SMD, in intrinsic atomic orbitals that are built on the free atoms' Hartree–Fock orbitals. The frontier levels are that calculation's too, where the lowest empty one is often a diffuse state, and the dipole is about the centre of mass.", "tests": "Of 464 species that were searched again with twice the starts, 13 came out over 14 kJ/mol lower with outer waters, which is 2.5 powers of ten in a constant, and 13 as much higher. The largest fall was 25 kJ/mol. Of 925 searches of outer waters on ions that had several, 1 ended over 25 kJ/mol above their middle one, or the lower of two. Such a stray is left out, but wouldn't be noticed in a complex with a ligand, which nearly always has only one. In 189 reactions with no outer waters, ωB97M-V/def2-QZVPPD was 2.9 kJ/mol from the main method on average (4.2% of their free energies' mean size). In 189 reactions with no outer waters, ωB97M-V by Psi4 was 0.9 kJ/mol from the main method on average (1.3% of their free energies' mean size).", "runs": "The runs below include those on rival forms, whose warnings needn't apply to the forms that are used."}, "results": [{"model": "with 12 outer waters", "equation": "[Cu(H₂O)₆]²⁺ + NCS⁻ ⇌ [Cu(NCS)(H₂O)₅]⁺ + H₂O", "known_error": "Against 553 binding constants that were measured, or follow from measured constants, ωB97M-V's values with 12 outer waters were 2.5 powers of ten off on average (50% of their mean size), with a mean error of +1.8. The other methods' average misses were: PBE0-D3(BJ) 3.3, r²SCAN-D4 2.9, CCSD(T) 2.5 (on 131). Between like-charged cases that differ only in the ion or the ligand, the 2741 changes were off by 67% of their measured mean size, and 92% of the 1754 of a power of ten or more had the right sign. Within one oxidation state, the 2708 changes were off by 67% of their measured mean size, and 92% of the 1736 of a power of ten or more had the right sign. The check of ωB97M-V, whose marks were 2 powers of ten, 50% and 85%, was missed. For the 270 with a ligand that we class, like this one, as binding by one donor, the mean error was +0.3, with a standard deviation of 1.9. For the 137 with this case's charges, the mean error was +1.3, with a standard deviation of 2.0. For the 59 with this ion, the mean error was +2.8, with a standard deviation of 2.0. For the 5 with this ligand, the mean error was +1.3, with a standard deviation of 2.1.", "scatter": "Independent searches of one solute's outer waters scatter by about 6 kJ/mol, which here is a standard deviation of about 1.3 in the value.", "log₁₀ K of binding": {"ωB97M-V": 4.0, "PBE0-D3(BJ)": 4.5, "r²SCAN-D4": 3.9}, "agreement": "The 3 methods agree in sign, and span 0.6, or 15% of ωB97M-V's value. They share the structures and the model of the water, whose errors aren't in that spread."}, {"model": "with no outer waters", "equation": "[Cu(H₂O)₆]²⁺ + NCS⁻ ⇌ [Cu(NCS)(H₂O)₅]⁺ + H₂O", "known_error": "Against 553 binding constants that were measured, or follow from measured constants, ωB97M-V's values with no outer waters were 9.3 powers of ten off on average (185% of their mean size), with a mean error of +9.3. The other methods' average misses were: PBE0-D3(BJ) 10.0, r²SCAN-D4 10.1, LC-ωPBE-D3(BJ) 10.4, CCSD(T) 9.1 (on 188). Between like-charged cases that differ only in the ion or the ligand, the 2741 changes were off by 121% of their measured mean size, and 93% of the 1754 of a power of ten or more had the right sign. Within one oxidation state, the 2708 changes were off by 120% of their measured mean size, and 93% of the 1736 of a power of ten or more had the right sign. The check of ωB97M-V, whose marks were 2 powers of ten, 50% and 85%, was missed. For the 270 with a ligand that we class, like this one, as binding by one donor, the mean error was +6.9, with a standard deviation of 5.1. For the 137 with this case's charges, the mean error was +7.7, with a standard deviation of 4.2. For the 59 with this ion, the mean error was +9.6, with a standard deviation of 5.4. For the 5 with this ligand, the mean error was +5.2, with a standard deviation of 1.6.", "log₁₀ K of binding": {"ωB97M-V": 7.8, "PBE0-D3(BJ)": 9.0, "r²SCAN-D4": 9.1, "LC-ωPBE-D3(BJ)": 9.2}, "agreement": "The 4 methods agree in sign, and span 1.4, or 18% of ωB97M-V's value. They share the structures and the model of the water, whose errors aren't in that spread.", "in_another_continuum": {"ωB97M-V in C-PCM": 8.6}}], "free_energy's_parts_kJ_per_mol": {"ωB97M-V energy in a vacuum": -794.5, "ωB97M-V SMD solvation": 747.7, "B3LYP-D4 nuclear motion, with spin and symmetry": 2.3, "total with no outer waters": -44.5, "ωB97M-V change to the model with outer waters": 21.8, "total with 12 outer waters": -22.7}, "species": [{"species": "[Cu(H₂O)₆]²⁺", "spin": "doublet", "spins_tried": ["doublet"], "ωB97M-V_⟨S²⟩": 0.751, "coordination_number": 6, "shape": "octahedral", "bonds_to_the_centre": [{"donor": "H₂O", "B3LYP-D4_lengths_Å": [2.022, 2.025, 2.027, 2.028, 2.302, 2.309], "ωB97M-V_bond_orders": [0.18, 0.18, 0.18, 0.18, 0.07, 0.07]}], "ωB97M-V_charges_e": {"Cu": 1.49, "H₂O, on average": 0.09}, "ωB97M-V_spin_on_the_centre": 0.81, "most_positive_proton": {"on": "O", "ωB97M-V_charge_e": 0.442, "B3LYP-D4_bond_length_Å": 0.973}, "ωB97M-V_levels_eV": {"highest filled": -11.1, "lowest empty": -1.126}, "ωB97M-V_dipole_D": 3.8, "ωB97M-V_SMD_solvation_energy_kJ_per_mol": -919.8, "B3LYP-D4_zero_point_energy_kJ_per_mol": 385.2, "B3LYP-D4_symmetric_stretch_of_the_bonds_to_the_centre_cm⁻¹": 373, "symmetry_number": 24, "searched": {"relaxations by the learned potential": 264, "constitutions ranked by DFT": 8, "forms that DFT began to relax": 6}, "other_forms": [{"form": "[Cu(H₂O)₅]²⁺", "spin": "doublet", "shape": "square pyramidal", "donors": {"H₂O": 5}, "free_energy_above_it_with_no_outer_waters_kJ_per_mol": {"ωB97M-V": 5.5, "PBE0-D3(BJ)": 2.9, "r²SCAN-D4": 5.8, "LC-ωPBE-D3(BJ)": -0.2}}, {"form": "[Cu(H₂O)₄]²⁺", "spin": "doublet", "shape": "square planar", "donors": {"H₂O": 4}, "free_energy_above_it_with_no_outer_waters_kJ_per_mol": {"ωB97M-V": 33.1, "PBE0-D3(BJ)": 29.0, "r²SCAN-D4": 35.6, "LC-ωPBE-D3(BJ)": 23.6}}], "its_clusters_with_outer_waters": [{"hydrogen_bonds_given_to_the_outer_waters": 12, "hydrogen_bonds_taken_from_them": 5, "ωB97M-V_charge_on_them_e": 0.58, "B3LYP-D4_bonds_to_the_centre_Å": {"H₂O": [2.018, 2.023, 2.03, 2.035, 2.403, 2.435]}, "ωB97M-V_chemical_potential_less_that_with_no_outer_waters_kJ_per_mol": -25.5}, {"hydrogen_bonds_given_to_the_outer_waters": 12, "hydrogen_bonds_taken_from_them": 4, "ωB97M-V_charge_on_them_e": 0.6, "B3LYP-D4_bonds_to_the_centre_Å": {"H₂O": [1.963, 1.994, 2.066, 2.082, 2.33, 2.508]}, "ωB97M-V_chemical_potential_less_that_with_no_outer_waters_kJ_per_mol": -27.8}, {"hydrogen_bonds_given_to_the_outer_waters": 12, "hydrogen_bonds_taken_from_them": 4, "ωB97M-V_charge_on_them_e": 0.62, "B3LYP-D4_bonds_to_the_centre_Å": {"H₂O": [2.004, 2.019, 2.022, 2.033, 2.425, 2.428]}, "ωB97M-V_chemical_potential_less_that_with_no_outer_waters_kJ_per_mol": -25.9}]}, {"species": "NCS⁻", "spin": "singlet", "ωB97M-V_most_negative_donor's_charge_e": -0.61, "ωB97M-V_levels_eV": {"highest filled": -8.146, "lowest empty": 1.09}, "ωB97M-V_dipole_D": 2.58, "ωB97M-V_SMD_solvation_energy_kJ_per_mol": -224.2, "B3LYP-D4_zero_point_energy_kJ_per_mol": 22.8, "symmetry_number": 1, "searched": {"relaxations by the learned potential": 88, "constitutions ranked by DFT": 1, "forms that DFT began to relax": 1}, "its_clusters_with_outer_waters": [{"hydrogen_bonds_given_to_the_outer_waters": 0, "hydrogen_bonds_taken_from_them": 6, "ωB97M-V_charge_on_them_e": -0.23, "ωB97M-V_chemical_potential_less_that_with_no_outer_waters_kJ_per_mol": -6.0}, {"hydrogen_bonds_given_to_the_outer_waters": 0, "hydrogen_bonds_taken_from_them": 4, "ωB97M-V_charge_on_them_e": -0.2, "ωB97M-V_chemical_potential_less_that_with_no_outer_waters_kJ_per_mol": -6.0}, {"hydrogen_bonds_given_to_the_outer_waters": 0, "hydrogen_bonds_taken_from_them": 4, "ωB97M-V_charge_on_them_e": -0.2, "ωB97M-V_chemical_potential_less_that_with_no_outer_waters_kJ_per_mol": -1.1}]}, {"species": "[Cu(NCS)(H₂O)₅]⁺", "spin": "doublet", "spins_tried": ["doublet"], "ωB97M-V_⟨S²⟩": 0.752, "coordination_number": 6, "shape": "octahedral", "opposite_each_other": ["H₂O and H₂O", "H₂O and H₂O", "H₂O and N of NCS"], "bonds_to_the_centre": [{"donor": "N of NCS", "B3LYP-D4_lengths_Å": [1.919], "ωB97M-V_bond_orders": [0.29]}, {"donor": "H₂O", "B3LYP-D4_lengths_Å": [2.013, 2.08, 2.082, 2.346, 2.349], "ωB97M-V_bond_orders": [0.17, 0.15, 0.15, 0.07, 0.07]}], "ωB97M-V_charges_e": {"Cu": 1.46, "NCS": -0.82, "H₂O, on average": 0.07}, "ωB97M-V_spin_on_the_centre": 0.8, "most_positive_proton": {"on": "O", "ωB97M-V_charge_e": 0.441, "B3LYP-D4_bond_length_Å": 0.972}, "ωB97M-V_levels_eV": {"highest filled": -8.784, "lowest empty": -0.921}, "ωB97M-V_dipole_D": 15.71, "ωB97M-V_SMD_solvation_energy_kJ_per_mol": -365.5, "B3LYP-D4_zero_point_energy_kJ_per_mol": 345.3, "symmetry_number": 4, "searched": {"relaxations by the learned potential": 176, "constitutions ranked by DFT": 20, "forms that DFT began to relax": 9}, "other_forms": [{"form": "[Cu(NCS)(H₂O)₄]⁺", "spin": "doublet", "shape": "square pyramidal", "donors": {"N of NCS": 1, "H₂O": 4}, "free_energy_above_it_with_no_outer_waters_kJ_per_mol": {"ωB97M-V": 4.3, "PBE0-D3(BJ)": 1.1, "r²SCAN-D4": 3.7, "LC-ωPBE-D3(BJ)": -1.2}}], "B3LYP-D4_harmonic_wavenumbers_cm⁻¹": "28i 25 28 72 77 80 92 96 104 106 111 133 136 149 157 174 190 203 219 300 313 323 340 387 396 401 471 472 473 487 528 610 627 675 864 1568 1573 1576 1578 1578 2165 3731 3737 3741 3762 3764 3805 3812 3817 3838 3842", "B3LYP-D4_atoms_Å": "Cu 0.000 0.000 0.000; S -0.438 -0.403 4.683; C -0.296 -0.270 3.074; N -0.193 -0.173 1.901; O 2.056 0.283 0.168; O -0.433 2.305 -0.071; O 0.250 0.201 -1.987; O -2.018 -0.396 -0.313; O 0.425 -2.267 -0.447; H 2.318 0.667 1.021; H 2.412 0.883 -0.509; H 0.384 2.824 -0.146; H -0.829 2.596 0.765; H -0.378 0.817 -2.400; H 0.138 -0.645 -2.453; H -2.553 -0.208 0.477; H -2.409 0.142 -1.022; H 1.228 -2.569 0.005; H -0.281 -2.831 -0.094", "its_clusters_with_outer_waters": [{"hydrogen_bonds_given_to_the_outer_waters": 10, "hydrogen_bonds_taken_from_them": 7, "ωB97M-V_charge_on_them_e": 0.35, "B3LYP-D4_bonds_to_the_centre_Å": {"N of NCS": [1.941], "H₂O": [2.025, 2.04, 2.055, 2.441, 2.483]}, "ωB97M-V_chemical_potential_less_that_with_no_outer_waters_kJ_per_mol": -18.0}], "the_first_cluster's_B3LYP-D4_atoms_Å": "Cu 0.000 0.000 0.000; S -0.831 -1.660 4.363; C -0.466 -1.078 2.881; N -0.223 -0.648 1.816; O 2.002 0.307 0.349; O -0.247 2.416 0.519; O 0.210 0.713 -1.884; O -1.995 -0.283 -0.318; O 0.460 -2.253 -0.817; H 2.126 0.605 1.299; H 2.303 1.069 -0.203; H 0.549 2.792 0.105; H -0.129 2.531 1.493; H -0.666 1.052 -2.208; H 0.482 -0.014 -2.514; H -2.528 0.149 0.416; H -2.270 0.197 -1.140; H 1.239 -2.529 -0.286; H -0.331 -2.750 -0.499; O -3.807 1.447 -4.668; H -4.725 1.166 -4.526; H -3.883 2.321 -5.083; O 2.849 -2.357 0.564; H 2.763 -1.386 0.447; H 3.606 -2.614 0.016; O 0.984 -1.405 -3.301; H 0.782 -1.916 -2.476; H 0.346 -1.715 -3.962; O -2.319 1.447 -2.365; H -2.874 1.479 -3.181; H -2.586 2.194 -1.783; O 2.295 1.087 2.875; H 3.039 1.697 2.993; H 1.489 1.617 3.085; O -2.545 -3.887 2.509; H -3.490 -3.820 2.719; H -2.111 -3.278 3.140; O -2.717 3.157 -0.241; H -1.770 3.032 0.031; H -2.888 4.109 -0.201; O -3.465 1.047 1.444; H -3.077 1.158 2.340; H -3.335 1.907 0.988; O -2.329 1.304 4.003; H -2.877 1.706 4.696; H -2.075 0.425 4.350; O -2.048 -3.103 -0.124; H -2.208 -2.137 -0.168; H -2.223 -3.353 0.812; O 2.153 2.536 -1.221; H 2.820 2.885 -1.831; H 1.508 2.038 -1.769; O -0.011 2.552 3.234; H 0.058 3.418 3.664; H -0.839 2.139 3.586"}], "run_times": ["a search by a learned potential (OrbMol-v2, with a cheap continuum), with single points by B3LYP-D4 in C-PCM water in PySCF, 3 runs (3 to 19 atoms): 18 to 197 s each on 8 vCPUs (AMD EPYC).", "relaxation of the likeliest forms by B3LYP-D4 in C-PCM water, in PySCF, 2 runs (19 atoms): 597 to 1,439 s each on 8 vCPUs (AMD EPYC, Intel Xeon).", "a search by a learned potential (OrbMol-v2, with a cheap continuum), with single points and forces by B3LYP-D4 in C-PCM water in PySCF, 2 runs (19 atoms): 230 to 450 s each on 8 vCPUs (AMD EPYC, Intel Xeon).", "relaxation of the likeliest forms by B3LYP-D4 in C-PCM water, in PySCF, 2 runs (3 atoms): 17 to 25 s each on 4 vCPUs (AMD EPYC).", "vibrations by B3LYP-D4 in C-PCM water, in PySCF, 2 runs (3 atoms): 5 to 11 s each on 4 vCPUs (AMD EPYC).", "def2-TZVPD single points in PySCF, in four functionals in SMD water, and in ωB97M-V also in C-PCM and a vacuum, 10 runs (3 to 19 atoms): 11 to 679 s each on 4 vCPUs (AMD EPYC).", "vibrations by B3LYP-D4 in C-PCM water, in PySCF, 5 runs (13 to 19 atoms): 98 to 415 s each on 16 vCPUs (AMD EPYC, Intel Xeon).", "a search of outer waters by a learned potential (OrbMol-v2, with a cheap continuum), 7 runs (39 to 55 atoms): 402 to 1,164 s each on 32 vCPUs (AMD EPYC, Intel Xeon).", "relaxation with outer waters by B3LYP-D4 in C-PCM water, in PySCF, 7 runs (39 to 55 atoms): 302 to 1,853 s each on 16 vCPUs (AMD EPYC).", "vibrations with outer waters by B3LYP-D4 in C-PCM water, in PySCF, 16 runs (39 to 55 atoms): 837 to 2,214 s each on 32 vCPUs (AMD EPYC, Intel Xeon).", "def2-TZVPD single points in PySCF, in three functionals in SMD water, 3 runs (55 atoms): 1,244 to 1,498 s each on 16 vCPUs (AMD EPYC).", "def2-TZVPD single points in PySCF, in three functionals in SMD water, 3 runs (39 atoms): 801 to 912 s each on 8 vCPUs (AMD EPYC).", "def2-TZVPD single points in PySCF, in three functionals in SMD water (55 atoms): 1,322 s on 32 vCPUs (AMD EPYC)."]}